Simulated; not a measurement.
{"formula": "La4Cu5Sb8", "space_group": "P4mm", "property": "plasma frequency and Fermi velocity", "method": {"name": "r²SCAN", "program": "The DFT code and BoltzTraP2 26.3.1", "known_error": "In our tests on 28 metals, its plasma frequencies missed the measured ones by 13% in the median and were mostly too high, most of all in the magnets Fe and FeSn, at 1.7 and 2.6 times the measured."}, "notes": ["BoltzTraP2 interpolated the bands from 2310 irreducible k-points. The sums over the Fermi surface are at 300 K, without spin–orbit coupling. The plasma frequency is Drude's, unscreened. All electrons are taken to have one mean free path λ, which isn't calculated. Correlations that make electrons heavier are left out."], "structure": {"cell": {"a": 4.421, "c": 21.077}, "sites": [["La", "1a", 0, 0, 0], ["La", "1a", 0, 0, 0.4885], ["La", "1b", 0.5, 0.5, 0.2434], ["La", "1b", 0.5, 0.5, 0.7415], ["Cu", "1a", 0, 0, 0.8017], ["Cu", "2c", 0.5, 0, 0.1197], ["Cu", "2c", 0.5, 0, 0.615], ["Sb", "1a", 0, 0, 0.1906], ["Sb", "1a", 0, 0, 0.683], ["Sb", "1b", 0.5, 0.5, 0.0475], ["Sb", "1b", 0.5, 0.5, 0.5439], ["Sb", "2c", 0.5, 0, 0.3666], ["Sb", "2c", 0.5, 0, 0.8722]], "relaxed_in": "r²SCAN", "starting_structure": "a calculated one from the Materials Project"}, "values": {"plasma_frequency_eV": 4.42, "rms_fermi_velocity_1e5_m_per_s": 10.5, "resistivity_times_mean_free_path_1e-16_ohm_m2": 29.4, "lowest_plasma_frequency_eV": 0.48, "highest_plasma_frequency_eV": 5.41, "resistivity_times_mean_free_path_along_best_axis_1e-16_ohm_m2": 19.8, "resistivity_times_mean_free_path_along_worst_axis_1e-16_ohm_m2": 910}, "ground_state": {"method": "r²SCAN", "program": "dft", "energy_above_hull_meV_per_atom": 25, "magnetic_order": "none"}, "notes_on_the_results": {"notes": ["The plasma frequency is 5.41 eV in the ab plane and 0.48 along c, with a root mean square of 4.42. On their own k-mesh, these sums have 0.17 states per eV and atom at the Fermi level.", "The resistivity times λ is 19.8 × 10⁻¹⁶ Ω m² in the ab plane and 910 along c, with a harmonic mean of 29.4."]}, "run_times": {"this_property": ["r²SCAN single point with band energies, 13 runs (17 atoms, 128 k-points): from 32 s (bands at 40 k-points) to 5.6 min (bands at 320 k-points) on 16 vCPUs, summing to 38 min.", "BoltzTraP2, band interpolation and Boltzmann transport, 6 runs (17 atoms, 9 bands): from 6 s (40 irreducible k-points) to 60 s (2,310 irreducible k-points) on 4 vCPUs (AMD EPYC), summing to 1.8 min.", "Together these used 10 vCPU-hours."]}}